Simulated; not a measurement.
{"formula": "Sr2Mg5Ga3", "space_group": "P-4m2", "property": "relaxed structure and formation energy", "method": {"name": "r²SCAN", "program": "dft", "known_error": "On alloys and other crystals with few anions or none in our tests, it missed measured formation enthalpies by 0.05 eV per atom and volumes by 1.5% on average. Its competing phases and elements may have used any of our builds. Put on one zero, their energies agreed within 0.13 meV per atom in nine of ten, but about one magnetic run in fifty ended in another state."}, "notes": ["A learned potential took the relaxation's first steps, and DFT finished it. No distortion of lower symmetry was looked for, except any that an order of spins or orbitals brings, so the crystal may be unstable against one.", "The hull is built from a list of measured and predicted phases of these elements, in the same method. Most of those were relaxed by a learned potential and then loosely by DFT, which in a few left the potential's cell as it was.", "The states at the Fermi level are averaged over about 0.1 eV.", "A label such as Mg1 counts that element's sites, in the structure's order.", "The formation energy is relative to fcc Sr (ferromagnetic in r²SCAN, unlike the real metal; the moments lower that metal by about 8 meV per Sr atom), hcp Mg and α-Ga."], "values": {"formation_energy_eV_per_atom": -0.224, "energy_above_hull_meV_per_atom": 89, "cohesive_energy_eV_per_atom": 2.29, "band_gap_eV": 0.0, "states_at_fermi_level_per_eV_per_atom": 0.41, "unenhanced_sommerfeld_coefficient_mJ_per_K2_per_mol_of_atoms": 0.97, "density_g_per_cm3": 3.31, "volume_Å3_per_atom": 25.41, "magnetic_order": "none", "dimensions_of_bonding": 3, "is_polar": false, "nearest_neighbours_Å": {"Mg–Ga": 2.73, "Ga–Ga": 2.74, "Mg–Mg": 3.04, "Sr–Ga": 3.36}, "neighbours": {"Sr": "6 Ga (4 at 3.36 and 2 at 3.55 Å) and 6 Mg (4 at 3.52 and 2 at 3.55 Å)", "Mg1 and Mg2": "8 Mg at 3.04 to 3.15 Å", "Mg3": "8 Ga (4 at 2.74 and 4 at 3.15 Å) and 4 Sr at 3.55 Å [distorted cuboctahedron]", "Mg4": "1 Ga at 2.73 Å, 4 Mg at 3.04 Å and 4 Sr at 3.52 Å", "Ga1": "4 Ga at 2.74 Å, 4 Mg at 3.15 Å and 4 Sr at 3.55 Å [distorted cuboctahedron]", "Ga2": "3 Mg (1 at 2.73 and 2 at 2.74 Å), 2 Ga at 2.74 Å and 4 Sr at 3.36 Å"}, "lowest_mixture_of_other_formulas": [{"formula": "SrMg2Ga2", "space_group": "I4/mmm", "share_of_atoms": 0.618, "formation_energy_eV_per_atom": -0.39, "structure_is_from": "OQMD"}, {"formula": "Sr2Mg17", "space_group": "P6_3/mmc", "share_of_atoms": 0.224, "formation_energy_eV_per_atom": -0.053, "structure_is_from": "the Materials Project"}, {"formula": "SrMgGa", "space_group": "P4/nmm", "share_of_atoms": 0.159, "formation_energy_eV_per_atom": -0.382, "structure_is_from": "Alexandria"}], "energy_above_that_mixture_meV_per_atom": 89}, "structure": {"cell": {"a": 4.459, "c": 12.781}, "sites": [["Sr", "2g", 0, 0.5, 0.2837], ["Mg", "1a", 0, 0, 0], ["Mg", "1b", 0.5, 0.5, 0], ["Mg", "1c", 0.5, 0.5, 0.5], ["Mg", "2g", 0, 0.5, 0.8385], ["Ga", "1d", 0, 0, 0.5], ["Ga", "2g", 0, 0.5, 0.6248]], "relaxed_in": "r²SCAN", "before_relaxation": {"source": "a calculated one from the Alexandria database", "space_group": "P-4m2", "cell": {"a": 4.518, "c": 12.671}, "sites": [["Sr", "2g", 0, 0.5, 0.2832], ["Mg", "1a", 0, 0, 0], ["Mg", "1b", 0.5, 0.5, 0], ["Mg", "1c", 0.5, 0.5, 0.5], ["Mg", "2g", 0, 0.5, 0.84], ["Ga", "1d", 0, 0, 0.5], ["Ga", "2g", 0, 0.5, 0.6252]]}}, "notes_on_the_results": {"notes": ["Another structure of this formula, one from Alexandria in space group Cmc2_1, lies 47 meV per atom below the crystal. That structure has a formation energy of −0.271 eV per atom and 24.6 Å³ per atom, and is listed with 20 atoms in its primitive cell. On its own mesh of k-points, that structure's gap is zero in r²SCAN.", "No lower state came from starting with parallel or opposed spins."]}, "run_times": {"relaxation_and_ground_state": ["The learned potential PET-MAD, first guess at the structure, which DFT may not use (10 atoms): 11 s on 4 vCPUs (AMD EPYC).", "r²SCAN single point, 8 runs (10 atoms): from 20 s (36 k-points, spin-polarised) to 60 s (128 k-points, spin-polarised, light settings) on 4 vCPUs (Intel Xeon), summing to 5.5 min.", "r²SCAN single point, 2 runs (20 atoms, 64 k-points, spin-polarised, light settings): 20 to 24 s each on 16 vCPUs (Intel Xeon).", "r²SCAN relaxation (10 atoms, 144 k-points, 5 steps): 37 s on 4 vCPUs (Intel Xeon).", "r²SCAN relaxation (10 atoms, 384 k-points, 5 steps): 20 s on 16 vCPUs (Intel Xeon).", "r²SCAN single point with band energies (10 atoms, 243 k-points, bands at 111 k-points): 15 s on 16 vCPUs (Intel Xeon).", "Together these used 46 vCPU-minutes."]}}